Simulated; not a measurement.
{"formula": "NaSr2AcTe4", "space_group": "P2/m", "property": "refractive index and optical absorption", "method": {"name": "r²SCAN+rVV10 by independent particles, moved to HSE06's gap, without excitons, local fields, phonons or spin–orbit coupling", "program": "dft", "known_error": "In our tests on 54 crystals with direct gaps over 1.2 eV, it missed the refractive index measured below the gap by 3% on average, while Abbe numbers were about a quarter too high, and absorption near the edge was often only half the measured."}, "notes": ["If p, d or f levels of Te form a band edge, spin–orbit coupling mixes them, which can brighten a weak or forbidden transition, though not one that parity forbids, and can shrink the spread between polarisations.", "The onsets share the error of HSE06's gap. In our tests on 150 semiconductors to which it gave 1 to 4 eV, HSE06 missed the measured gap by 0.3 eV on average, and was up to about 1 eV too narrow in ionic ones.", "The remaining notes are on the crystal's structure and ground state.", "The gap in r²SCAN+rVV10 is typically 20 to 30% too narrow, by our tests.", "With spin–orbit coupling a gap in r²SCAN+rVV10 is usually too narrow, so it needn't be nearer the real one than the gap without."], "caution": "Some of these results are doubtful; see the notes after them.", "structure": {"cell": {"a": 8.074, "b": 4.73, "c": 8.135, "beta": 109.02}, "sites": [["Na", "1a", 0, 0, 0], ["Sr", "1f", 0, 0.5, 0.5], ["Sr", "1g", 0.5, 0, 0.5], ["Ac", "1e", 0.5, 0.5, 0], ["Te", "2m", 0.248, 0, 0.7527], ["Te", "2n", 0.2507, 0.5, 0.2491]], "relaxed_in": "r²SCAN+rVV10", "starting_structure": "a calculated one from the Alexandria database"}, "values": {"refractive_index_at_long_wavelengths": 2.41, "electronic_permittivity": 5.82, "refractive_index_at_589_nm": 2.63, "refractive_index_at_589_nm_by_polarisation": {"at 43° from a": 2.6, "along b": 2.63, "at 24° from c": 2.67}, "birefringence_at_long_wavelengths": 0.055, "birefringence_at_589_nm": 0.07, "abbe_number": null, "onset_of_direct_absorption_at_1_per_μm_eV": 2.76, "onset_above_band_gap_eV": 0.93, "onset_of_direct_absorption_at_10_per_μm_eV": 3.02, "direct_absorption_at_589_nm_per_μm": 0.0091, "efficiency_of_an_ideal_solar_cell_0.5_μm_thick_by_direct_absorption_percent": 5.6}, "ground_state": {"method": "r²SCAN+rVV10", "program": "dft", "energy_above_hull_meV_per_atom": 19, "magnetic_order": "none"}, "notes_on_the_results": {"notes": ["Every transition is moved up by 0.34 eV, which makes the least direct gap 1.83 eV, as in HSE06. That is also its band gap.", "The transition across r²SCAN+rVV10's least direct gap, at Γ, is forbidden or nearly so: its Kane energy 2|p|²/m is under 0.01 eV. The first transition at that point whose mean Kane energy is 1 eV or more lies 0.97 eV higher.", "Direct absorption that is under 1 per μm, but can still matter in a thick piece, begins at the least direct gap of 1.83 eV.", "Some polarisation reaches 1 per μm at 2.74 eV, and at 2.91 eV all of them do, a spread of 0.18 eV. The first polarisation lies at 52° from a and the last at 34° from c, 89° apart.", "Up to 9 eV, the mean ε₂, smoothed by 0.1 eV, has peaks of 6.1 at 3.9 eV and 10 at 5.9 eV.", "Light of 589 nm lies above the direct gap, so the index there is the real part of a complex one, which we haven't tested and which can change fast with the wavelength. The mean index rises by 0.2385 from 656 to 486 nm, for an Abbe number of 6.9, which doesn't count, since the crystal absorbs at or near those wavelengths.", "Sunlight (AM1.5G) offers 19.0 mA/cm² above the band gap of 1.83 eV, of which a film 500 nm thick on a mirror, with no reflection at its front, absorbs 4.1. With only the radiative loss of a perfect absorber with that gap, a film's efficiency would be 5.6%.", "Spin–orbit coupling, which is left out, narrows the least direct gap by 0.27 eV, and may move the onsets by as much. The absorption at 589 nm could then be much stronger."]}, "run_times": {"this_property": ["HSE06 single point with band energies (8 atoms, 54 k-points, bands at 5 k-points): 44 s on 32 vCPUs (Intel Xeon).", "r²SCAN+rVV10 single point with independent-particle optics, 2 runs (8 atoms, 54 k-points): 2.0 min (1 k-point for the optics, 37 empty bands) and 14 min (73 empty bands, k·p interpolation between the k-points) on 4 vCPUs (Intel Xeon).", "Together these used 88 vCPU-minutes."]}}